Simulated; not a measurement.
{"formula": "Hg2ZnO3", "space_group": "Cmc2_1", "property": "phonon spectrum", "method": {"name": "harmonic phonons by finite displacements in r²SCAN", "program": "Our DFT code for the forces and phonopy 4.13 for the interpolation, with our own scripts for the force constants and sums", "known_error": "In our tests of r²SCAN, 11 of 136 crystals with a measured structure had an imaginary mode, and in 7 crystals whose lowest mode was at 20i to 73i cm⁻¹, VASP's lay within 9 cm⁻¹ of it."}, "notes": ["The force constants are from frozen waves at 6 distinct wavevectors, on a superlattice that is at least 11 Å across. The softest waves were calculated again with more k-points.", "The electrons are smeared by 0.15 eV, which weakens any anomaly that comes from the Fermi surface.", "The zone's boundary is listed only where a wave doubles the cell.", "In a metal an imaginary mode can depend on the functional: in our test on a compound without moments, one of about 70i cm⁻¹ in r²SCAN was a real 75 in PBEsol.", "The k-points can move a metal's low modes far: in our tests a denser mesh raised one by half in one metal, and made a large imaginary one real in another.", "The dispersion's lines are in the reciprocal axes of the conventional cell, and run from Γ up to the wave that doubles the primitive cell. A point with * is interpolated, which is least sure for the lowest branches, and can make a real mode imaginary. A mode with * that lies below the lowest calculated one may be the interpolation's own error.", "A negative frequency is an imaginary one.", "Wavevectors q are in the reciprocal axes of the conventional cell.", "The values leave out spin–orbit coupling."], "caution": "Some of these results are doubtful; see the notes after them.", "structure": {"cell": {"a": 10.633, "b": 6.261, "c": 5.542}, "sites": [["Hg", "8b", 0.161, 0.1674, 0], ["Zn", "4a", 0, 0.3431, 0.484], ["O", "4a", 0, 0.3736, 0.1298], ["O", "8b", 0.1503, 0.1827, 0.5757]], "relaxed_in": "r²SCAN", "starting_structure": "a calculated one from the Alexandria database"}, "values": {"has_imaginary_modes": true, "most_imaginary_frequency_cm-1": -12, "most_imaginary_at": "q = (1, 0, 0)", "highest_frequency_cm-1": 524, "optical_frequencies_at_gamma_cm-1": [33, 38, 46, 48, 50, 63, 66, 74, 74, 99, 144, 145, 163, 182, 203, 215, 248, 252, 296, 298, 316, 322, 337, 399, 401, 404, 414, 448, 468, 473, 491, 502, 522], "frequencies_at_zone_boundary_cm-1": {"q = (1, 0, 0)": [-12, 30, 32, 38, 40, 40, 50, 57, 58, 77, 81, 88, 106, 152, 152, 161, 191, 201, 213, 261, 266, 311, 317, 340, 342, 372, 378, 395, 422, 436, 452, 453, 478, 489, 503, 522], "q = (1/2, 1/2, 0)": [15, 25, 35, 35, 36, 46, 48, 51, 63, 71, 81, 93, 113, 142, 162, 166, 180, 195, 231, 233, 295, 298, 311, 312, 368, 370, 391, 393, 396, 437, 457, 471, 477, 490, 498, 521], "q = (0, 0, 1/2)": [22, 22, 30, 30, 32, 32, 44, 44, 71, 71, 71, 71, 124, 124, 163, 163, 196, 196, 229, 229, 297, 297, 305, 305, 336, 336, 405, 405, 417, 417, 461, 461, 471, 471, 518, 518], "q = (1, 0, 1/2)": [24, 24, 35, 35, 38, 38, 48, 48, 58, 58, 79, 79, 137, 137, 164, 164, 199, 199, 250, 250, 267, 267, 332, 332, 374, 374, 375, 375, 431, 431, 460, 460, 464, 464, 519, 519], "q = (1/2, 1/2, 1/2)": [28, 28, 31, 31, 34, 34, 49, 49, 60, 60, 80, 80, 135, 135, 171, 171, 194, 194, 252, 252, 270, 270, 319, 319, 373, 373, 389, 389, 417, 417, 463, 463, 472, 472, 517, 517]}, "dispersion_cm-1": {"(ζ, 0, 0)": {"ζ = 0": [0, 0, 0, 33, 38, 46, 48, 50, 63, 66, 74, 74, 99, 144, 145, 163, 182, 203, 215, 248, 252, 296, 298, 316, 322, 337, 399, 401, 404, 414, 448, 468, 473, 491, 502, 522], "ζ = 1/2*": [12, 19, 29, 42, 45, 46, 48, 52, 56, 71, 74, 76, 102, 148, 153, 163, 188, 202, 213, 261, 262, 309, 322, 328, 338, 356, 370, 374, 416, 433, 445, 463, 468, 494, 504, 523], "ζ = 1": [-12, 30, 32, 38, 40, 40, 50, 57, 58, 77, 81, 88, 106, 152, 152, 161, 191, 201, 213, 261, 266, 311, 317, 340, 342, 372, 378, 395, 422, 436, 452, 453, 478, 489, 503, 522]}, "(0, ζ, 0)": {"ζ = 0": [0, 0, 0, 33, 38, 46, 48, 50, 63, 66, 74, 74, 99, 144, 145, 163, 182, 203, 215, 248, 252, 296, 298, 316, 322, 337, 399, 401, 404, 414, 448, 468, 473, 491, 502, 522], "ζ = 5/12*": [-18, 26, 27, 42, 42, 48, 49, 55, 61, 73, 75, 85, 111, 145, 160, 165, 178, 195, 231, 231, 283, 299, 305, 312, 374, 378, 382, 389, 396, 423, 457, 473, 480, 489, 500, 523], "ζ = 1/2*": [-18, 20, 32, 39, 42, 49, 49, 53, 61, 74, 80, 92, 113, 143, 161, 165, 179, 195, 228, 235, 290, 295, 308, 311, 378, 379, 386, 390, 395, 431, 457, 473, 480, 491, 498, 522], "ζ = 1": [-12, 30, 32, 38, 40, 40, 50, 57, 58, 77, 81, 88, 106, 152, 152, 161, 191, 201, 213, 261, 266, 311, 317, 340, 342, 372, 378, 395, 422, 436, 452, 453, 478, 489, 503, 522]}, "(0, 0, ζ)": {"ζ = 0": [0, 0, 0, 33, 38, 46, 48, 50, 63, 66, 74, 74, 99, 144, 145, 163, 182, 203, 215, 248, 252, 296, 298, 316, 322, 337, 399, 401, 404, 414, 448, 468, 473, 491, 502, 522], "ζ = 1/4*": [16, 18, 30, 35, 38, 43, 48, 48, 64, 66, 67, 74, 103, 142, 153, 165, 187, 199, 237, 242, 260, 297, 299, 313, 328, 336, 402, 403, 404, 419, 452, 469, 469, 481, 510, 522], "ζ = 1/2": [22, 22, 30, 30, 32, 32, 44, 44, 71, 71, 71, 71, 124, 124, 163, 163, 196, 196, 229, 229, 297, 297, 305, 305, 336, 336, 405, 405, 417, 417, 461, 461, 471, 471, 518, 518]}}, "density_of_states": {"bin_width_cm-1": 40, "percent_of_modes": [13, 18, 4, 5, 10, 3, 5, 7, 4, 9, 5, 10, 5, 2], "percent_imaginary": 0.3}, "mean_frequency_cm-1": null, "zero_point_energy_meV_per_atom": null, "vibrational_entropy_J_per_K_mol_atoms": null, "isochoric_heat_capacity_J_per_K_mol_atoms": null}, "ground_state": {"method": "r²SCAN", "program": "our DFT code", "energy_above_hull_meV_per_atom": 115, "magnetic_order": "none"}, "notes_on_the_results": {"notes": ["There are imaginary modes at 1 of the 6 wavevectors that were calculated. The lowest calculated mode is 12i cm⁻¹ at the zone-boundary point q = (1, 0, 0). It has 93% of its kinetic energy on Hg. Hg moves furthest. So the crystal, as calculated, would probably distort at 0 K, unless zero-point motion prevents it. Heat can make such a structure stable, which harmonic phonons can't show.", "The sums over the modes don't count as values, since they need every mode to be real. With every imaginary mode, which is 0.3% of all, taken as a real one of the same size, the sums over the zone give a mean frequency of 235 cm⁻¹, a zero-point energy of 43.7 meV per atom, and at 298 K an entropy of 33.5 and a heat capacity of 21.6 J/(K·mol of atoms). The lowest gap in the spectrum runs from 171 to 178 cm⁻¹.", "It's calculated as a metal, without LO–TO splitting, so if the real crystal has a gap, the top of each band of modes may be too low.", "The remaining notes are on the crystal's structure and ground state.", "The ground state's bands, in r²SCAN, touch or overlap only slightly, and that functional can close a real gap."]}, "run_times": {"this_property": ["Our DFT code, r²SCAN single point (12 atoms, 384 k-points): 51 s on 4 vCPUs (AMD EPYC).", "Our DFT code, r²SCAN single point, 129 runs: from 14 s (12 atoms, 384 k-points) to 1.9 min (24 atoms, 360 k-points) on 16 vCPUs, summing to 2.2 h.", "phonopy, phonon spectrum and thermal properties from given force constants (12 atoms): 2 s on 4 vCPUs (AMD EPYC).", "phonopy, phonon density of states from given force constants (12 atoms): 2 s on 4 vCPUs (AMD EPYC).", "phonopy, phonon dispersion from given force constants (12 atoms): 1 s on 4 vCPUs (AMD EPYC).", "Together these used 35 vCPU-hours."]}}